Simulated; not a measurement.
{"formula": "K3NaPu2O6", "space_group": "C2/c", "property": "barrier to an ion's migration", "of": {"ion": "Na", "charge": 1, "mechanism": "interstitial", "path": "the easiest that leads in all three directions"}, "method": {"name": "r²SCAN in a supercell, on paths from nudged elastic bands in the learned potential PET-OMat", "program": "The DFT code, with UPET 0.3.1 and ASE 3.30 for the paths", "known_error": "For insulators' own interstitials we have compared only four barriers with measurements, and plain r²SCAN was 0.2 to 0.4 eV too low for F in three fluorites, and 0.06 for Ag in AgBr; none of those tests was on a magnet."}, "notes": ["The barrier is the least energy, above the lowest form of one isolated interstitial, at which the hops that were found join into one network in three directions. The energy to make the interstitial, its binding to other defects, and zero-point motion are left out.", "The supercell has 72 atoms and repeats every 10.5 Å, with the crystal's lattice held. The interstitial is made by adding Na⁺, against a uniform background charge, so no polaron goes with it.", "The potential's own figures and the hops' lengths come from structures that the learned potential PET-OMat relaxed and DFT didn't. The potential was trained on PBE, and has no notion of charge.", "The search follows a limited number of forms and hops, and can miss a lower path.", "Fixed settings of the search for hops, unless a run says otherwise: BFGS relaxes the defect's forms to 0.015 eV/Å or for 150 steps, whichever comes first. Each hop is first relaxed halfway along, in up to 5 of the roomiest ways past the atoms in between. Only hops that may bear on a barrier, and a few more, get a band, by one of those ways. Another way gets one only if its middle lies below that band's top, so a lower way can be missed. A band starts with 5 to 9 images between its ends, and has springs of 1 eV/Å² and the improved tangent. FIRE moves it to 0.3 eV/Å or for 25 steps, and then, with its top image climbing and looser limits for the others, to 0.04 eV/Å or for 80 steps. A band that passes a resting place is split there. A top image that hasn't settled is then moved on its own, by BFGS. A hop is given up if its ends relax to other places, if over 0.12 eV/Å is left on its top image, or if an atom jumps over 2.2 Å between images. In a larger cell BFGS relaxes each form and saddle to 0.01 eV/Å or for 110 steps, with a saddle kept from moving along its unstable mode, or along its band if none is found. It counts as lost there if its fastest atom's distance to one of its 4 nearest neighbours changes by over 0.3 Å. Any band still running 120 minutes into the search is stopped, and so is any relaxation at 180 minutes.", "Fixed settings of the denser bands in PET-OMat: up to 12 hops that still have no saddle, and may decide the easiest path or the barrier that was asked for, get such bands from two starts, and keep the lower. Those have 7 to 35 images between their ends, whatever number the run has set, and springs of 5 eV/Å². FIRE moves them whole for up to 250 steps, and only then do their top images climb, by BFGS. They are given up 220 minutes into the search, and in this potential the search's other two limits on time are 180 minutes longer than usual.", "Fixed settings of DFT's correction of a hop: it takes up to 10 quasi-Newton steps, which start from the potential's force constants and move no atom over 0.2 Å. They end once the next is predicted to change the energy by under 0.02 eV, or 0.06 after the last that is allowed, and that change is added. A saddle whose first forces reach 0.15 eV/Å (rms) is also tested by a step off it, if any step is left.", "The values leave out spin–orbit coupling.", "The remaining notes are on the crystal's structure and ground state.", "A partly filled 5f shell has several states in r²SCAN, and a calculation can end in one that is up to 0.1 eV per atom above the lowest, with another gap and another ranking of the magnetic orders.", "r²SCAN puts the filled 5f levels of plutonium too high and the empty ones too low, so the real gap may be much wider than r²SCAN's, as it was by 1.5 to 2 eV in our tests of three dioxides.", "With spin–orbit coupling a gap in r²SCAN is usually too narrow, so it needn't be nearer the real one than the gap without.", "r²SCAN can choose the wrong magnetic order, or give one to a crystal that really has none."], "caution": "Some of these results are doubtful; see the notes after them.", "structure": {"cell": {"a": 6.097, "b": 10.465, "c": 12.486, "beta": 99.32}, "sites": [["K", "4c", 0.25, 0.25, 0], ["K", "8f", 0.2323, 0.0779, 0.5], ["Na", "4e", 0, 0.9161, 0.25], ["Pu", "4e", 0, 0.2499, 0.25], ["Pu", "4e", 0, 0.5835, 0.25], ["O", "8f", 0.0974, 0.4164, 0.1532], ["O", "8f", 0.1523, 0.0997, 0.1553], ["O", "8f", 0.1526, 0.2676, 0.6542]], "relaxed_in": "r²SCAN", "starting_structure": "a guess, made by putting other elements into another crystal's structure, and relaxing or resizing it with learned potentials"}, "values": {"barrier_in_all_three_directions_eV": 0.87, "hops_calculated_in_DFT": [{"between": "form C and form C", "length_Å": 1.99, "saddle_above_the_lowest_form_eV": 0.76}, {"between": "form D and form D", "length_Å": 2.0, "saddle_above_the_lowest_form_eV": 0.87}, {"between": "form C and form D", "length_Å": 2.05, "saddle_above_the_lowest_form_eV": 0.87}, {"between": "form A and form D", "atoms_move_by_Å": [3.7, 1.16], "saddle_above_the_lowest_form_eV": 0.87}, {"between": "form B and form D", "atoms_move_by_Å": [4.3, 1.24], "saddle_above_the_lowest_form_eV": 0.87}, {"between": "form A and form D", "atoms_move_by_Å": [3.15, 1.16], "saddle_above_the_lowest_form_eV": 0.87}], "energy_above_the_lowest_form_eV": {"form A": 0.0, "form B": 0.0}, "neighbours_of_the_ion_that_moves_farthest": {"at_the_limiting_saddle": "3 O at 2.07 to 2.31 Å and 1 K at 2.44 Å", "nearest_other_atom_there": "Na at 2.65 Å", "nearest_O_there_had_they_not_moved": "1.84 to 2.54 Å"}, "by_the_learned_potential_alone": {"barrier_in_all_three_directions_without_size_correction_eV": 0.94, "energies_along_the_limiting_hop_without_size_correction_eV": [0.0, 0.17, 0.65, 0.93, 0.76, 0.54, 0.62, 0.68, 0.63, 0.59], "limiting_hop_bows_by_Å": 0.8}}, "ground_state": {"method": "r²SCAN", "program": "dft", "energy_above_hull_meV_per_atom": 0, "magnetic_order": "ferromagnetic", "kind_of_order_is_decided_in_this_method": false}, "notes_on_the_results": {"notes": ["As the potential relaxes it in this supercell, without DFT, the interstitial can rest in several forms. Form A is a pair of Na atoms 2.37 Å apart, in place of one on a site of Na. Form B, which is as low, is at (0.46, 0.41, 0.15), with 3 O at 2.22 to 2.25 Å, 3 K at 2.88 to 2.95 Å and 1 Na at 2.36 Å. Form C, which is 0.58 eV higher, is at (0.04, 0.58, 0.47), with 4 O at 2.19 to 2.45 Å, 3 K at 2.54 to 2.58 Å and 1 Pu at 2.79 Å. Form D, which is 0.59 eV higher, is at (0.09, 0.26, 0.47), with 4 O at 2.19 to 2.45 Å, 3 K at 2.54 to 2.59 Å and 1 Pu at 2.80 Å.", "The barrier isn't corrected for the strain between the defect and its periodic copies, which is often worth 0.1 eV. The potential's correction, from a cell of 288 atoms (16.3 Å), wasn't applied, since its energies shift there against each other by up to 0.21 eV, which is more than strain would explain, so the cell's size may matter more than usual. The potential's own barrier is about the same in both cells, at 0.94 and 0.92 eV.", "In the potential, and before any correction for the cell's size, the limiting hop has a resting place on the way, 0.39 eV below the saddle.", "The supercell's net moment is 48.0 μB with the interstitial at rest, and 48.0 at the saddle. Each was started from one pattern of spins, and other states of the spins or orbitals, which weren't searched, could shift the barrier.", "On the potential's interstitial and saddle, r²SCAN found forces of 0.14 eV/Å (rms). Relaxing them in r²SCAN moved atoms by up to 0.07 Å. That took 1 step for the interstitial and 2 steps for the saddle.", "Of 33 candidate hops, the potential has a finished band for 26. The search dropped 4 of the 33 beforehand, for lying over about 5 eV halfway or for sliding to another resting place. With no correction for the cell's size, it has the limiting hop's top at 0.93 eV. The lowest hops that this calculation left to the potential are one from form B to form D, of 3.12 Å, with its top at 0.93 eV; one from form B to form D, of 3.68 Å, at 0.93 eV; one from form B to form D, in which 2 atoms move together, by 4.10 and 1.24 Å, at 1.06 eV. Those with no finished band include one from form A to form B, of 1.16 Å along ⟨102⟩, whose roughly relaxed middle lies at 0.00 eV.", "No barrier is given for the easiest path, since one candidate hop's saddle wasn't reached or wasn't sought, and the learned potential's rough energy halfway along it, 0.00 eV in this supercell, leaves open that this hop gives a lower path, once 0.15 eV is allowed for that energy's error.", "The cells of the interstitial and the saddle may have ended in different states of their partly filled f shells, which would shift the barrier. PET-OMat takes no spins as input, and learned mostly from parallel ones.", "In the supercell the potential has 0.94 eV for the saddle that limits its own easiest path, and on the same structures, with no atom moved, a second potential, MACE-MPA-0, has 1.03 eV.", "The remaining notes are on the crystal's structure and ground state.", "The ground state's moments on plutonium are the spins alone, without the orbital moments that spin–orbit coupling brings. The real moments on plutonium, and their order, may be quite different, or they may vanish.", "The magnetic order is undecided, since the lowest states are too close to rank with confidence."]}, "run_times": {"this_property": ["The learned potential PET-OMat, relaxations and nudged elastic bands for an interstitial's hops, then single points of the smaller cell in MACE-MPA-0 (73 atoms, at least 26 paths, minima and saddles relaxed again with 289 atoms): 62 min on 16 vCPUs (AMD EPYC).", "The learned potential PET-OMat, finite-difference Hessian to precondition DFT's steps, 8 runs (73 atoms): 44 to 63 s each on 4 vCPUs (AMD EPYC), summing to 6.9 min.", "r²SCAN single point, 19 runs (73 atoms, 4 k-points, spin-polarised, charged cell): 3.5 to 34 min each on 16 vCPUs, summing to 5.2 h.", "r²SCAN single point, with its SCF unconverged (73 atoms, 4 k-points, spin-polarised, charged cell): 9.5 min on 16 vCPUs (Intel Xeon).", "Together these used 103 vCPU-hours."]}}